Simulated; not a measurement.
{"formula": "LaGaSe3", "space_group": "C2/m", "property": "effective masses", "method": {"name": "r²SCAN+rVV10 without spin–orbit coupling or phonons, as the bare bands' conductivity masses, averaged over each edge's carriers at 300 K", "program": "The DFT code and BoltzTraP2 26.3.1", "known_error": "In our tests against HSE06 with spin–orbit coupling, r²SCAN's mean masses were 8% off for the electrons of 12 semiconductors and 13% off for the holes of nine, which were mostly too light."}, "notes": ["A carrier's mass is the harmonic mean over directions.", "The distance to the next band is the least at one k-point, among the states within 0.1 eV of the edge.", "Coordinates of k are in the reciprocal axes of the conventional cell.", "The remaining notes are on the crystal's structure and ground state.", "The gap in r²SCAN+rVV10 is typically 20 to 30% too narrow, by our tests."], "caution": "Some of these results are doubtful; see the notes after them.", "structure": {"cell": {"a": 12.742, "b": 9.222, "c": 4.478, "beta": 90.58}, "sites": [["La", "4i", 0.2296, 0, 0.7603], ["Ga", "4g", 0, 0.3148, 0], ["Se", "4i", 0.3977, 0, 0.2577], ["Se", "8j", 0.1397, 0.1982, 0.2567]], "relaxed_in": "r²SCAN+rVV10", "starting_structure": "a calculated one from the Alexandria database"}, "values": {"electron_mass_mₑ": 0.65, "electron_masses_by_direction_mₑ": {"at 18° from a": 0.58, "along b": 0.62, "at 18° from the normal to the ab plane": 0.79}, "electron_density_of_states_mass_mₑ": 0.91, "effective_density_of_conduction_states_at_300_K_per_cm3": 2.2e+19, "conduction_bottom_at": "near k = (0.09, 0, 0.02)", "distance_to_the_next_conduction_band_eV": 0.14, "hole_mass_mₑ": 0.79, "hole_masses_by_direction_mₑ": {"along b": 0.51, "at 29° from [101]": 0.97, "at 23° from [10−1]": 1.3}, "hole_density_of_states_mass_mₑ": 0.83, "effective_density_of_valence_states_at_300_K_per_cm3": 1.9e+19, "valence_top_at": "zone-boundary point k = (1, 0, 0)", "distance_to_the_next_valence_band_eV": 0.09}, "ground_state": {"method": "r²SCAN+rVV10", "program": "dft", "energy_above_hull_meV_per_atom": 66, "magnetic_order": "none"}, "notes_on_the_results": {"notes": ["With spin–orbit coupling the valence top is at Γ, so the holes' masses may differ from these.", "The remaining notes are on the crystal's structure and ground state.", "Another structure of this formula, one from Alexandria in space group P2_1/c, lies 66 meV per atom below the crystal."]}, "run_times": {"this_property": ["r²SCAN+rVV10 single point with band energies, 6 runs (10 atoms, 36 k-points): from 7 s (bands at 55 k-points) to 21 s (bands at 279 k-points) on 16 vCPUs (AMD EPYC), summing to 88 s.", "r²SCAN+rVV10 single point with band energies (10 atoms, 36 k-points, bands at 1 k-point): 9 s on 4 vCPUs (AMD EPYC).", "BoltzTraP2, band interpolation and Boltzmann transport (10 atoms, 6 bands, 611 irreducible k-points): 39 s on 4 vCPUs (AMD EPYC).", "Together these used 27 vCPU-minutes."]}}